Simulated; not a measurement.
{"formula": "La2InSbO7", "space_group": "Imma", "property": "lattice thermal conductivity", "of": {"temperature_K": 600}, "method": {"name": "the phonons' Boltzmann equation with three-phonon, four-phonon and isotope scattering, and wave-like tunnelling between branches, on forces from r²SCAN", "program": "The DFT code, phono3py 4.13 and FourPhonon 1.3, with our own scripts for the force constants", "known_error": "In our test of r²SCAN near 300 K on 7 crystals with such strongly damped phonons, it was typically a factor of 1.4 from the measured value, and mostly too low."}, "notes": ["The crystal is taken as perfectly ordered, and any mixing of its elements on one kind of site, as in a solid solution, would usually lower the conductivity, and greatly if their masses differ widely.", "The conductivity is a mean over directions, for the perfect lattice as it is at 0 K, whether or not that survives to this temperature.", "The force constants were fitted to the forces in 64 randomly displaced supercells, with Born charges found by perturbation theory with r²SCAN.", "The strongest bonds set the cubic forces' share, which says little of a loosely held atom.", "The carriers' medians are weighted by the heat that each mode carries, and that of the free path needn't be the product of the other two. These medians follow whichever modes still carry the heat, so more scattering can raise them.", "Branches are counted from the lowest at each wavevector.", "The phonons' mesh has 250 wavevectors, and a listed mode's share of the heat is that of all its equivalent wavevectors together. The modes nearest Γ also stand for the longer waves that the mesh misses, so their shares, and those of the lowest frequencies, depend on the mesh. The four-phonon rates are sampled at random, so the lifetime and share of a mode that is scattered mostly that way can be far off.", "Tunnelling between branches is in the conductivity, and is left out of the shares of the heat and of the medians.", "An element's sites are numbered in the order in which the structure lists them.", "Wavevectors q are in the reciprocal axes of the conventional cell.", "The values leave out spin–orbit coupling.", "The remaining notes are on the crystal's structure and ground state.", "The gap in r²SCAN is typically 20 to 30% too narrow, by our tests."], "caution": "Some of these results are doubtful; see the notes after them.", "values": {"conductivity_W_per_m_K": 2.5, "conductivity_by_axis_W_per_m_K": {"a": 2.2, "b": 2.9, "c": 2.3}, "isotopically_pure_conductivity_W_per_m_K": 2.5, "conductivity_in_100_nm_grains_W_per_m_K": 2.0, "conductivity_by_axis_within_one_100_nm_grain_W_per_m_K": {"a": 1.9, "b": 2.3, "c": 1.9}, "frequency_below_which_heat_is_carried_in_100_nm_grains_cm-1": {"50%": 69, "90%": 261}, "percent_of_heat_by_the_lowest_three_branches_in_100_nm_grains": 50, "lattice_thermal_diffusivity_mm2_per_s": 0.9, "isochoric_heat_capacity_MJ_per_m3_K": 2.75, "heat_carriers": {"median_free_path_nm": 19, "median_speed_km_per_s": 3.1, "median_lifetime_ps": 4.3, "percent_of_heat_capacity_that_carries_half_the_heat": 0.54}, "frequency_below_which_heat_is_carried_cm-1": {"50%": 56, "90%": 223}, "percent_of_heat_by_frequency_cm-1": {"0 to 50": 42, "50 to 100": 30, "100 to 150": 13, "150 to 200": 4, "200 to 250": 3, "250 to 300": 1, "300 to 350": 1, "350 to 400": 1, "400 to 450": 0, "over 450": 5}, "percent_of_heat_by_branch": {"1": 25, "2": 24, "3": 10, "4": 4, "5": 1, "6": 8, "7 to 66": 28}, "modes_that_carry_the_most_heat": [{"branch": 1, "at": "q = (0, 1/5, 0)", "equivalent_wavevectors": 2, "frequency_cm-1": 28, "speed_km_per_s": 3.1, "lifetime_ps": 44, "percent_of_heat": 4.8}, {"branch": 2, "at": "q = (0, 1/5, 1/5)", "equivalent_wavevectors": 4, "frequency_cm-1": 35, "speed_km_per_s": 3.0, "lifetime_ps": 26, "percent_of_heat": 4.4}, {"branch": 1, "at": "q = (1/5, 0, 0)", "equivalent_wavevectors": 2, "frequency_cm-1": 29, "speed_km_per_s": 3.1, "lifetime_ps": 38, "percent_of_heat": 4.2}, {"branch": 6, "at": "q = (1/5, 1/5, 1/5)", "equivalent_wavevectors": 8, "frequency_cm-1": 85, "speed_km_per_s": 5.4, "lifetime_ps": 3.7, "percent_of_heat": 3.6}, {"branch": 3, "at": "q = (0, 1/5, 0)", "equivalent_wavevectors": 2, "frequency_cm-1": 56, "speed_km_per_s": 6.2, "lifetime_ps": 8.0, "percent_of_heat": 3.5}, {"branch": 3, "at": "q = (0, 0, 1/5)", "equivalent_wavevectors": 2, "frequency_cm-1": 38, "speed_km_per_s": 6.0, "lifetime_ps": 12, "percent_of_heat": 3.2}, {"branch": 2, "at": "q = (1/5, 0, 1/5)", "equivalent_wavevectors": 4, "frequency_cm-1": 36, "speed_km_per_s": 3.1, "lifetime_ps": 16, "percent_of_heat": 2.8}, {"branch": 1, "at": "q = (0, 1/5, 1/5)", "equivalent_wavevectors": 4, "frequency_cm-1": 34, "speed_km_per_s": 3.0, "lifetime_ps": 17, "percent_of_heat": 2.6}], "heat_capacity_weighted_anharmonic_linewidth_percent_of_frequency": 5.3, "cubic_forces_at_classical_thermal_displacements_percent_of_harmonic": 21, "four_phonon_percent_of_heat_carrying_phonons_scattering": 16, "tunnelling_percent_of_conductivity": 23}, "structure": {"cell": {"a": 7.546, "b": 7.673, "c": 10.758}, "sites": [["La", "4a", 0, 0, 0], ["La", "4c", 0.25, 0.25, 0.25], ["In", "4d", 0.25, 0.25, 0.75], ["Sb", "4b", 0, 0, 0.5], ["O", "4e", 0, 0.25, 0.1271], ["O", "4e", 0, 0.25, 0.4366], ["O", "4e", 0, 0.25, 0.8459], ["O", "16j", 0.1932, 0.0311, 0.6232]], "relaxed_in": "r²SCAN", "starting_structure": "a guess, made by putting other elements into another crystal's structure, and relaxing or resizing it with learned potentials"}, "ground_state": {"method": "r²SCAN", "program": "dft", "energy_above_hull_meV_per_atom": 0, "magnetic_order": "none"}, "notes_on_the_results": {"notes": ["The conductivity would be 19% higher without four-phonon scattering, and unchanged in the relaxation-time approximation.", "Our own correction for the longest sound waves, which phono3py's mesh samples poorly, gives 15% of the conductivity.", "The grains' walls are taken to scatter every phonon. The conductivity in grains includes 0.58 W/(m K) of tunnelling, which was calculated again with the walls' scattering added to the modes' widths. The values by axis within one grain include tunnelling.", "Tunnelling isn't calculated again for the mean values without four-phonon scattering and with one isotope of each element, but is held at 0.58 W/(m K).", "By the fitted force constants, the lowest optical mode at Γ is 58 cm⁻¹, with 98% of its kinetic energy on La (78% on La2 and 20% on La1); and the lowest mode of the waves that double the cell, at q = (0, 1/2, 1/2), is 62 cm⁻¹, with 95% of its kinetic energy on La (94% on La2). A mode can be low because its atoms are heavy, so these shares needn't show which atom is held most loosely.", "At 600 K its phonons are strongly damped. Heat then also shifts their frequencies, which is left out, and can change the value by a third or more.", "A separate calculation of its harmonic spectrum, by frozen waves, found no imaginary mode at its own wavevectors."]}, "run_times": {"this_property": ["Drawing of randomly displaced supercells: 3 s on 4 vCPUs (AMD EPYC).", "r²SCAN single point, 42 runs: from 9 s (110 atoms, 2 k-points) to 33 s (110 atoms, 2×2×2 k-mesh) on 16 vCPUs, summing to 11 min.", "r²SCAN single point, 26 runs: from 21 s (66 atoms, 4 k-points) to 33 s (88 atoms, 2 k-points) on 4 vCPUs (AMD EPYC), summing to 11 min.", "r²SCAN DFPT permittivity and Born charges with their ground state (22 atoms, 48 k-points, further k-points of its own for the field's response): 32 s on 16 vCPUs (AMD EPYC).", "phono3py and FourPhonon, phonon Boltzmann transport with three-phonon scattering and randomly sampled four-phonon processes, after a fit of force constants to given forces (22 atoms, 250 three-phonon q-points): 8.0 min on 16 vCPUs (AMD EPYC).", "Together these used 5.9 vCPU-hours."]}}